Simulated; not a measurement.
{"material": "amorphous C₈₄H₁₆ at 2.822 g/cm³", "family": "covalent amorphous films", "design": {"base": "C", "second": "H", "second_percent": 16, "third": null, "third_percent": 0, "fourth": null, "fourth_percent": 0, "packing": 90}, "nominal_atomic_percent": {"C": 84.0, "H": 16.0}, "method": "Learned potentials (NEPs) cooled 6 melts of about 112 atoms (starting temperature 4000 K) at 35 to 560 K/ps, at the design's density. Of several coolings of each, the amorphous one of lowest energy was annealed by the learned potential PET-MAD. The amorphous ones were 6 from NEP89. r²SCAN+rVV10 then relaxed each glass's atoms at 0 K. Springs hindered gas molecules from forming while it was hot, and where there is Si they also hinder any O from bonding to C or H. The density is an input. So fast a quench leaves far more dangling bonds than a real film has, and the composition may really crystallise or unmix. VASP then calculated the cells in r²SCAN+rVV10 at one k-point, without spin. A cell counts as relaxed if no force is over 0.15 eV/Å. A learned potential proposes how the ions follow a strain or a field, and directions in which it slides are pinned. That can leave one cell's modulus a fifth too high. The moduli are Voigt's averages, an upper bound. Neighbours are counted within 0.4 Å of the sum of their covalent radii but not across four-membered rings, and their means are over the atoms other than hydrogen. The mean bond length averages each kind of bond's median, and leaves out bonds to hydrogen. The formation energy is from the elements' crystals and molecules, whose runs had their own cutoff and k-meshes, with no correction. The electrons' responses are plain r²SCAN's. The spectrum is of independent electrons on a finer mesh, with the empty bands raised by HSE06's shift. The index is at 633 nm, from ε∞ in a finite field, with that spectrum's dispersion. A defect's absorption can pull a cell's index below √ε∞.", "check_against_measurements": {"summary": "Against measurements on deposited films, at their measured densities, this method's mean error, and its root-mean-square error in a change, were: Young's modulus 15% high and 31% (9 cases, and 4 with no value); index 31% high and 76% (10 cases, and 7 with no value); dielectric constant κ 4% low and 23% (13 cases, and 1 with no value). Over amorphous materials of all sorts, they were 1% high and 2% for 50 bond lengths, and 1% high and 13% for 53 coordination numbers. The index did no better than predicting no change. No formation energy or thermal conductivity was compared.", "properties": {"Young's modulus": {"bar": "missed, with an error in a change of 31%, against a bar of 22% and 143% for predicting no change", "least_change_taken_as_resolved": "37%"}, "dielectric constant κ": {"bar": "missed, with an error in a change of 23%, against a bar of 15% and 40% for predicting no change", "least_change_taken_as_resolved": "27%"}, "mean bond length": {"bar": "missed, with an error in a change of 2.7% among films, against a bar of 2% and 22% for predicting no change", "least_change_taken_as_resolved": "4%"}, "mean coordination number": {"bar": "missed, with an error in a change of 13% (15% among films), against a bar of 10% and 69% for predicting no change", "least_change_taken_as_resolved": "17%"}}, "failed": {"refractive index": "an error in a change of 76%, against a bar of 3.5% and 18% for predicting no change"}}, "density_g_per_cm3": {"mean": 2.822, "standard_error": 0.0, "cells": 6}, "youngs_modulus_gpa": {"mean": 540.068, "standard_error": 6.505, "cells": 6}, "mean_coordination": {"mean": 3.605, "standard_error": 0.014, "cells": 6}, "mean_bond_length_angstrom": {"mean": 1.506, "standard_error": 0.005, "cells": 6}, "formation_energy_ev_per_atom": {"mean": 0.461, "standard_error": 0.009, "cells": 6}, "pressure_gpa": {"mean": 15.074, "standard_error": 1.544, "cells": 6}, "reuss_lower_bound_on_youngs_modulus_gpa": 519.861, "neighbours": {"C": {"C": {"number": 3.414, "median_distance_angstrom": 1.506}, "H": {"number": 0.19, "median_distance_angstrom": 1.084}}, "H": {"C": {"number": 1.0, "median_distance_angstrom": 1.084}}}, "notes_on_the_results": {"remarks": ["Cell 1 gave no response to a field. Its gap in r²SCAN is under 0.25 eV, which is too narrow for a finite field.", "Cell 2 gave no response to a field. Its gap in r²SCAN is under 0.25 eV, which is too narrow for a finite field.", "Cell 3 gave no response to a field. Its ε∞ was very uneven or far too large, as a level in the gap can make it, and is left out.", "Cell 4 gave no response to a field. Its gap in r²SCAN is under 0.25 eV, which is too narrow for a finite field.", "HSE06's highest filled and lowest empty levels at Γ, which may be a defect's, lie 0.42, 0.34, 0.93, 0.55 eV apart in the cells. It puts the six levels on each side of the gap 0.67 eV further apart, on average, than r²SCAN does."]}, "run_times": ["melt and quenches on learned NEPs in LAMMPS, and an anneal on PET-MAD-S 1.6, 6 runs (112 to 113 atoms): 6,217 to 6,350 s each on 4 vCPUs (AMD EPYC).", "r²SCAN+rVV10 relaxation in VASP, 6 runs (112 to 113 atoms): 211 to 1,004 s each on 16 vCPUs (AMD EPYC, Intel Xeon).", "r²SCAN response to a field in VASP, with no result, 3 runs: 38 to 84 s each on 16 vCPUs (AMD EPYC, Intel Xeon).", "r²SCAN+rVV10 elastic constants in VASP, 6 runs (112 to 113 atoms): 419 to 752 s each on 16 vCPUs (AMD EPYC, Intel Xeon).", "HSE06 levels in VASP, 4 runs (112 to 113 atoms): 74 to 413 s each on 16 vCPUs (AMD EPYC, Intel Xeon).", "r²SCAN optical spectrum in VASP, 4 runs (112 to 113 atoms): 388 to 453 s each on 16 vCPUs (AMD EPYC).", "r²SCAN response to a field in VASP (113 atoms): 604 s on 16 vCPUs (Intel Xeon).", "r²SCAN+rVV10 force constants in VASP (113 atoms): 878 s on 16 vCPUs (Intel Xeon)."]}